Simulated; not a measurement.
{"formula": "C6H5O3PSn", "space_group": "Cc", "property": "Seebeck coefficient against doping and temperature", "of": {"carriers": "holes"}, "method": {"name": "Boltzmann equation at a constant relaxation time, on HSE06's bands with spin–orbit coupling, as our own script fitted them to its levels and r²SCAN's", "program": "The DFT code and BoltzTraP2 26.3.1", "known_error": "In our only tests with gaps over 1 eV in r²SCAN, on three oxides and TiCoSb, whose gaps reach 2.2 eV, it fell short of all 14 measured coefficients, typically by a third. Our checks add no k-points between the lines that a note describes, so a value can occasionally be off by several times what they show, above all where many bands cross near an edge, as in a supercell."}, "notes": ["Each mass is that of one parabolic band with as many holes and the same conductivity or Seebeck coefficient.", "While one sign of carrier conducts, the coefficient depends on how the relaxation time changes with energy, and not on its length. The second set of values has scattering in proportion to the density of states, which in doped crystals missed measurements by more, nearly always falling short, and sometimes had the wrong sign.", "Doping only moves the Fermi level in the static crystal's bands, which is crude at 10²¹ per cm³. Phonon drag and polarons are left out, and whether the crystal can be so doped or so heated isn't calculated.", "The remaining notes are on the crystal's structure and ground state.", "The gap in r²SCAN+rVV10 is typically 20 to 30% too narrow, by our tests."], "caution": "Some of these results are doubtful; see the notes after them.", "values": {"net_doping_per_cm3": [1e+18, 1e+19, 1e+20, 1e+21], "seebeck_coefficient_microvolt_per_K": {"300 K": [728, 530, 332, 136], "600 K": [782, 584, 386, 187], "900 K": [805, 606, 408, 207]}, "seebeck_coefficient_with_scattering_by_density_of_states_microvolt_per_K": {"300 K": [715, 516, 319, 130], "600 K": [793, 594, 396, 204], "900 K": [831, 633, 434, 238]}, "seebeck_coefficient_by_axis_microvolt_per_K": {"best conducting": {"300 K": [725, 527, 328, 135], "600 K": [783, 585, 387, 189], "900 K": [805, 606, 408, 207]}, "second": {"300 K": [728, 529, 331, 131], "600 K": [769, 571, 372, 170], "900 K": [791, 592, 394, 192]}, "third": {"300 K": [830, 631, 431, 222], "600 K": [871, 673, 474, 270], "900 K": [874, 676, 477, 273]}}, "conductivity_over_relaxation_time_1e18_per_ohm_m_s": {"300 K": [0.0037, 0.037, 0.37, 3.2], "600 K": [0.0027, 0.027, 0.27, 2.4], "900 K": [0.0022, 0.022, 0.22, 2.0]}, "conductivity_over_relaxation_time_by_axis_1e18_per_ohm_m_s": {"best conducting": {"300 K": [0.0068, 0.068, 0.67, 5.7], "600 K": [0.0049, 0.049, 0.48, 4.4], "900 K": [0.004, 0.04, 0.4, 3.7]}, "second": {"300 K": [0.0041, 0.041, 0.41, 3.5], "600 K": [0.0028, 0.028, 0.28, 2.5], "900 K": [0.0021, 0.021, 0.21, 1.9]}, "third": {"300 K": [0.00023, 0.0023, 0.024, 0.29], "600 K": [0.00037, 0.0037, 0.037, 0.4], "900 K": [0.00044, 0.0044, 0.044, 0.46]}}, "fermi_level_below_the_valence_band_top_eV": {"300 K": [-0.17, -0.11, -0.05, 0.02], "600 K": [-0.39, -0.27, -0.15, -0.02], "900 K": [-0.61, -0.43, -0.25, -0.06]}, "conductivity_mass_in_electron_masses": {"300 K": [7.5, 7.5, 7.7, 8.9], "600 K": [11, 11, 11, 12], "900 K": [13, 13, 13, 14]}, "seebeck_mass_in_electron_masses": {"300 K": [6.2, 6.2, 6.1, 5.3], "600 K": [4.7, 4.7, 4.6, 4.3], "900 K": [3.7, 3.7, 3.7, 3.4]}, "highest_power_factor_over_relaxation_time_1e10_W_per_m_K2_s": {"300 K": 6.5, "600 K": 8.5, "900 K": 8.8}, "doping_at_that_power_factor_per_cm3": {"300 K": 6e+20, "600 K": 1e+21, "900 K": 1e+21}, "seebeck_coefficient_at_that_power_factor_microvolt_per_K": {"300 K": 184, "600 K": 190, "900 K": 207}, "gap_of_these_bands_eV": 4.57}, "structure": {"cell": {"a": 4.873, "b": 23.131, "c": 6.821, "beta": 107.19}, "sites": [["Sn", "4a", 0, 0.0594, 0], ["H", "4a", -0.1525, 0.2487, 0.6152], ["H", "4a", 0.1969, 0.4138, 0.8509], ["H", "4a", 0.163, 0.3329, 0.6089], ["H", "4a", 0.1314, 0.1757, 0.6238], ["H", "4a", 0.0923, 0.2568, 0.3762], ["C", "4a", -0.1275, 0.2833, 0.7262], ["C", "4a", 0.065, 0.3763, 0.8572], ["C", "4a", 0.0456, 0.3307, 0.721], ["C", "4a", 0.2475, 0.1745, 0.5107], ["C", "4a", 0.2268, 0.2196, 0.3731], ["C", "4a", 0.4119, 0.1257, 0.5011], ["P", "4a", 0.3857, 0.0628, 0.6486], ["O", "4a", 0.1711, 0.0235, 0.497], ["O", "4a", 0.1808, 0.4669, 0.2241], ["O", "4a", 0.2795, 0.084, 0.8256]], "relaxed_in": "r²SCAN+rVV10", "starting_structure": "a measured one from the Crystallography Open Database"}, "ground_state": {"method": "r²SCAN+rVV10", "program": "dft", "energy_above_hull_meV_per_atom": 118, "magnetic_order": "none"}, "notes_on_the_results": {"notes": ["The holes are so heavy that they may hop rather than move in bands, which the calculation assumes.", "The bands are r²SCAN's, corrected by a fit to HSE06's own levels at 36 k-points. Near the edges the fit misses a point that is left out of it by about 1 meV, on average.", "The bands have a gap of 4.57 eV, against a gap of 3.84 eV in r²SCAN with spin–orbit coupling.", "Within 0.3 eV of their top, the valence bands have maxima at a point near k = (0.07, 0.74, 0.3) (2 valleys), at the zone-boundary point k = (0, 0, 0.5) (one valley, in one spin–orbit branch, 0.06 eV lower) and at a point near k = (0.48, 0, −0.27) (2 valleys, 0.13 eV lower). Here k is in the reciprocal axes of the conventional cell. Valleys with a barrier of under 15 meV between them count as one. Where the coupling parts the spins, a valley that is named for a point may lie beside it. Where two bands cross, the interpolation can make the crossing look like a valley.", "The sums count the calculated bands' states within 1.2 eV of the band edges, with BoltzTraP2's limit on the Fermi function's argument (fd._FD_XMAX) set to 60. For the second set, our script finds the mean squared velocity at each energy in bins of 0.005 meV, on up to eight randomly shifted k-meshes.", "BoltzTraP2 interpolated the bands from 784 k-points that symmetry leaves distinct, and misses further points near the edges by about 1 meV. The crystal's lattice planes lie up to 11.6 Å apart, so each k-point near a band edge was put on a line of 16 across the zone, at right angles to those planes. As a check, the sums were repeated with lines of half as many, and with a Fourier series that is smoother from one line to the next, each time with other random shifts. That changes the given tables of Seebeck coefficients and conductivities by 2% or less, with a coefficient's size taken as at least 86 μV/K and at most 500.", "The values without an axis are for grains of all orientations side by side. In so low a symmetry the axes are the conductivity's principal ones, which are found anew at each doping and temperature. It can conduct under 5% as well along the third as it does at best, so the coefficient there is of little use.", "The highest power factor is sought among the dopings of 10¹⁷ to 10²¹ per cm³ that give the coefficient the carriers' own sign, and leave the Fermi level within 0.5 eV of the gap. At 900 K it is still rising at one of those limits.", "The remaining notes are on the crystal's structure and ground state.", "The crystal's relaxation moved far from the starting structure.", "Its volume ends 7% smaller and its cell's b ends 6% shorter than in the measured structure from which it began. The calculation leaves out thermal and zero-point expansion."]}, "run_times": {"this_property": ["r²SCAN single point (32 atoms, 30 k-points): 25 s on 4 vCPUs (AMD EPYC).", "r²SCAN single point (32 atoms, 120 k-points): 24 s on 16 vCPUs (AMD EPYC).", "r²SCAN single point with band energies, 3 runs (32 atoms, 30 k-points): from 14 s (bands at 10 k-points) to 35 s (bands at 88 k-points) on 16 vCPUs (AMD EPYC), summing to 64 s.", "r²SCAN+SOC single point with band energies, 6 runs (32 atoms, 30 k-points): from 23 s (bands at 6 k-points) to 69 s (bands at 67 k-points) on 16 vCPUs (AMD EPYC), summing to 4.2 min.", "Gaussian-process model of a hybrid's correction to the bands, 3 runs: 1 to 2 s each on 4 vCPUs (Intel Xeon), summing to 5 s.", "HSE06+SOC single point with band energies, 2 runs (32 atoms, 10 k-points, light settings): 5.4 min (bands at 18 k-points) and 6.7 min (bands at 12 k-points) on 16 vCPUs.", "r²SCAN+SOC single point with band energies, 6 runs (32 atoms, 30 k-points): from 88 s to 13 min (both of those: bands at 102 k-points) on 16 vCPUs (Intel Xeon), summing to 28 min.", "BoltzTraP2, band interpolation and Boltzmann transport, 3 runs (32 atoms, 24 bands): from 38 s (434 irreducible k-points) to 61 s (784 irreducible k-points) on 4 vCPUs (AMD EPYC), summing to 2.5 min.", "BoltzTraP2, band interpolation and search for valleys (32 atoms, 24 bands, 176 irreducible k-points): 4 s on 4 vCPUs (AMD EPYC).", "Together these used 12 vCPU-hours."]}}